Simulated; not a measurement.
{"formula": "ZrTi6Sn4", "space_group": "R-3m", "property": "relaxed structure and formation energy", "method": {"name": "r²SCAN", "program": "dft", "known_error": "On alloys and other crystals with few anions or none in our tests, it missed measured formation enthalpies by 0.05 eV per atom and volumes by 1.5% on average. Its competing phases and elements may have used any of our builds. Put on one zero, their energies agreed within 0.13 meV per atom in nine of ten, but about one magnetic run in fifty ended in another state."}, "notes": ["A learned potential took the relaxation's first steps, and DFT finished it. No distortion of lower symmetry was looked for, except any that an order of spins or orbitals brings, so the crystal may be unstable against one.", "The values with spin–orbit coupling rest on a further run, with no atom moved and the spins started along c. All the others leave it out.", "The hull is built from a list of measured and predicted phases of these elements, in the same method. Most of those were relaxed by a learned potential and then loosely by DFT, which in a few left the potential's cell as it was.", "In our tests the cohesive energies of 22 transition metals missed by 0.4 eV per atom on average, and a compound carries its elements' errors in proportion.", "The states at the Fermi level are averaged over about 0.1 eV.", "A label such as Sn1 counts that element's sites, in the structure's order.", "Our list of phases has no other structure of this formula, so none was compared.", "r²SCAN puts grey tin, the reference for Sn, about 0.1 eV per atom too far below white tin, the metal (against the real difference in Mehl et al., arXiv:2010.07168). So a metal's formation energy can be about 0.1 eV too high for each Sn atom, as our fit to measured intermetallics also finds, with a wide scatter. That changes its energy above the hull only where elemental Sn is a competing phase.", "r²SCAN can give a metal moments that are too large, or that the real one lacks, and can choose the wrong order."], "structure": {"cell": {"a": 5.737, "c": 22.578}, "sites": [["Zr", "3a", 0, 0, 0], ["Ti", "18h", 0.1621, 0.8379, 0.4391], ["Sn", "6c", 0, 0, 0.1261], ["Sn", "6c", 0, 0, 0.332]], "relaxed_in": "r²SCAN", "before_relaxation": {"source": "a calculated one from the Open Quantum Materials Database", "space_group": "R-3m", "cell": {"a": 5.699, "c": 22.632}, "sites": [["Zr", "3a", 0, 0, 0], ["Ti", "18h", 0.1612, 0.8388, 0.4395], ["Sn", "6c", 0, 0, 0.1256], ["Sn", "6c", 0, 0, 0.3319]]}}, "values": {"formation_energy_eV_per_atom": -0.446, "energy_above_hull_meV_per_atom": 0, "cohesive_energy_eV_per_atom": 4.7, "band_gap_eV": 0.0, "states_at_fermi_level_per_eV_per_atom": 0.58, "unenhanced_sommerfeld_coefficient_mJ_per_K2_per_mol_of_atoms": 1.38, "density_g_per_cm3": 6.61, "volume_Å3_per_atom": 19.5, "magnetic_order": "antiferromagnetic", "kind_of_order_is_decided_in_this_method": true, "net_moment_μB_per_formula_unit": 0.0, "formation_energy_with_spin_orbit_eV_per_atom": -0.447, "band_gap_with_spin_orbit_eV": 0.0, "states_at_fermi_level_with_spin_orbit_per_eV_per_atom": 0.59, "dimensions_of_bonding": 3, "is_polar": false, "nearest_neighbours_Å": {"Ti–Ti": 2.79, "Ti–Sn": 2.85, "Zr–Sn": 2.85}, "neighbours": {"Zr": "8 Sn (2 at 2.85 and 6 at 3.31 Å, the nearest two 180° apart)", "Ti": "6 Ti (2 at 2.79, 2 at 2.95 and 2 at 3.19 Å) and 5 Sn (1 at 2.85 and 4 at 2.91 Å)", "Sn1": "1 Zr at 2.85 Å and 9 Ti (3 at 2.85 and 6 at 2.91 Å)", "Sn2": "6 Ti at 2.91 Å, 3 Zr at 3.31 Å and 3 Sn at 3.31 Å"}, "shortest_distances_of_other_pairs_Å": {"Zr–Ti": 3.73}, "lowest_mixture_of_other_formulas": [{"formula": "Ti5Sn3", "space_group": "P6_3/mcm", "share_of_atoms": 0.485, "formation_energy_eV_per_atom": -0.388, "structure_is_from": "the Materials Project"}, {"formula": "Ti2Sn", "space_group": "P6_3/mmc", "share_of_atoms": 0.273, "formation_energy_eV_per_atom": -0.382, "structure_is_from": "the Materials Project"}, {"formula": "Zr3Ti2Sn3", "space_group": "P6_3/mcm", "share_of_atoms": 0.242, "formation_energy_eV_per_atom": -0.59, "structure_is_by_analogy": true}], "energy_above_that_mixture_meV_per_atom": -11}, "notes_on_the_results": {"notes": ["The formation energy is relative to ω-Zr (lower in r²SCAN than its usual form), ω-Ti (lower in r²SCAN than its usual form) and grey Sn.", "The relaxed crystal is itself among the listed phases, one from OQMD."]}, "run_times": {"relaxation_and_ground_state": ["The learned potential PET-MAD, first guess at the structure, which DFT may not use (11 atoms): 13 s on 4 vCPUs (AMD EPYC).", "r²SCAN single point, 6 runs (11 atoms): from 8 s (196 k-points, light settings) to 2.0 min (784 k-points, spin-polarised) on 4 vCPUs (Intel Xeon), summing to 3.5 min.", "r²SCAN single point, 6 runs (spin-polarised): from 10 s (22 atoms, 98 k-points, light settings) to 66 s (22 atoms, 100 k-points, light settings) on 16 vCPUs, summing to 3.4 min.", "r²SCAN single point (22 atoms, 100 k-points, spin-polarised, light settings): 3 s on one H100 GPU.", "r²SCAN relaxation, 3 runs (spin-polarised): from 22 s (11 atoms, 196 k-points, 5 steps) to 24 s (11 atoms, 500 k-points, 4 steps) on 16 vCPUs (Intel Xeon), summing to 68 s.", "r²SCAN single point, 4 runs (11 atoms, 196 k-points, spin-polarised, light settings): 86 s to 3.2 min each on 16 vCPUs, summing to 9.4 min.", "r²SCAN single point (11 atoms, 196 k-points, spin-polarised, light settings): 87 s on 4 vCPUs (AMD EPYC 9R45).", "r²SCAN single point (11 atoms, 196 k-points, spin-polarised, light settings): 29 s on one H100 GPU.", "r²SCAN single point, with its SCF unconverged (11 atoms, 196 k-points, spin-polarised, light settings): 9.5 min on 4 vCPUs (AMD EPYC 9R45).", "r²SCAN single point with band energies (22 atoms, 392 k-points, bands at 88 k-points, spin-polarised): 1.7 min on 16 vCPUs (AMD EPYC).", "r²SCAN single point with density of states (22 atoms, 50 k-points, 400-point k-mesh for the density of states, spin-polarised): 4 s on one H100 GPU.", "r²SCAN+SOC single point with density of states (22 atoms, 50 k-points, 400-point k-mesh for the density of states): 6.9 min on 16 vCPUs (Intel Xeon).", "Together these used 7.0 vCPU-hours and 36 s of an H100."]}}